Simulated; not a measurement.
{"material": "amorphous Sn₀.₈B₀.₂O₁.₃₈N₀.₃₅ on 4H-SiC", "family": "amorphous insulators on GaN and silicon carbide", "design": {"channel": "4H-SiC", "host": "Sn", "guest": "B", "share": 0.2, "nitrogen": 0.2}, "what": "one periodic stack of amorphous Sn₀.₈B₀.₂O₁.₃₈N₀.₃₅ and 4H-SiC(0001), with two interfaces", "formula": "Sn32B8C120H24N16O64Si120", "method": "Quenched from the melt with the learned potential PET-MAD, and partly relaxed in r²SCAN with the channel's inner planes held. The barriers use this stack's line-up, HSE06 edges for the channel, and dielectric-dependent PBE0 edges for the vibrating glass. The channel is two mirrored halves, whose backs are capped with hydrogen and face each other across a gap.", "check_against_measurements": {"summary": "Barriers for holes were compared with 18 photoemission values from three groups, mostly of simple oxides on GaN. A change of insulator within one group's values was 0.63 eV off, against 1.03 eV for predicting no change, but among the metal oxides alone it was hardly better than predicting no change. Barriers for electrons failed the same check (1.6 eV off, no better than no change), and oxynitrides, the interface's own dipole and the other properties are unchecked.", "properties": {"barrier for holes": {"bar": "missed, with an error in a change of 0.63 eV, where 0.5 was allowed and predicting no change gives 1.03", "least_change_taken_as_resolved": "0.65 eV"}}, "failed": {"barrier for electrons": "an error in a change of 1.63 eV, against a bar of 0.50 and 1.60 for predicting no change"}}, "caveats": ["By our own rule, a cell is partly crystallised if its cations' strongest Bragg peak is over half a perfect crystal's. Glassy ones have 0.15 to 0.4 of it, and some lie between.", "The hybrid's gaps of these glasses can miss those of real films by about 2 eV either way. Silica's is 9.9 eV against a measured 8.9 (Afanas'ev and Stesmans, 2000), and MgO's barriers on GaN are 2.3 eV for holes and 0.1 for electrons, against a measured 1.2 and 2.8 (Supardan and colleagues, 2019)."], "caution": "Some of these results are doubtful; see the notes after them.", "quench_ps": 13.8, "partly_crystallised": false, "strongest_bragg_peak_of_the_cations": 0.201, "barriers_ev": {"electrons": -1.263, "holes": 0.57}, "r2scan_gap_at_one_k_point_ev": 1.172, "largest_force_left_ev_angstrom": 0.174, "structure_from_learned_potential": {"lattice_angstrom": [[9.228, 5.328, 0.0], [-9.228, 5.328, 0.0], [0.0, 0.0, 45.517]], "sites_fractional": [["Si", 0.0062, 0.5071, 0.6027], ["Si", 0.1697, 0.8276, 0.6029], ["Si", 0.0037, 0.9991, 0.6036], ["Si", 0.1669, 0.3337, 0.6011], ["Si", 0.3375, 0.6648, 0.6022], ["Si", 0.3344, 0.1649, 0.6026], ["Si", 0.5015, 0.5001, 0.6009], ["Si", 0.6665, 0.8314, 0.6036], ["Si", 0.5058, 0.0012, 0.6011], ["Si", 0.6684, 0.3339, 0.602], ["Si", 0.8331, 0.6651, 0.6023], ["Si", 0.8342, 0.169, 0.6034], ["C", 0.1716, 0.666, 0.5875], ["C", 0.3345, 0.9982, 0.5888], ["C", 0.1678, 0.1657, 0.5882], ["C", 0.3353, 0.4991, 0.5872], ["C", 0.5026, 0.8331, 0.5881], ["C", 0.501, 0.3328, 0.5882], ["C", 0.6681, 0.6667, 0.588], ["C", 0.8352, 0.0004, 0.5901], ["C", 0.6697, 0.1685, 0.5877], ["C", 0.8359, 0.5005, 0.5884], ["C", 0.0025, 0.8316, 0.5891], ["C", 0.0002, 0.3359, 0.5889], ["Si", 0.1676, 0.6666, 0.5468], ["Si", 0.333, 0.9994, 0.5472], ["Si", 0.1667, 0.1661, 0.5471], ["Si", 0.3336, 0.4999, 0.5465], ["Si", 0.5004, 0.8331, 0.547], ["Si", 0.4999, 0.3331, 0.5469], ["Si", 0.6669, 0.6669, 0.5469], ["Si", 0.8335, 0.0, 0.5479], ["Si", 0.6674, 0.1671, 0.5468], ["Si", 0.8339, 0.5002, 0.5471], ["Si", 0.0005, 0.8332, 0.5475], ["Si", 0.9996, 0.3339, 0.5473], ["C", 0.1667, 0.5, 0.533], ["C", 0.3333, 0.8333, 0.533], ["C", 0.1667, 1.0, 0.533], ["C", 0.3333, 0.3333, 0.533], ["C", 0.5, 0.6667, 0.533], ["C", 0.5, 0.1667, 0.533], ["C", 0.6667, 0.5, 0.533], ["C", 0.8333, 0.8333, 0.533], ["C", 0.6667, 1.0, 0.533], ["C", 0.8333, 0.3333, 0.533], ["C", 0.0, 0.6667, 0.533], ["C", 0.0, 0.1667, 0.533], ["Si", 0.1667, 0.5, 0.4914], ["Si", 0.3333, 0.8333, 0.4914], ["Si", 0.1667, 1.0, 0.4914], ["Si", 0.3333, 0.3333, 0.4914], ["Si", 0.5, 0.6667, 0.4914], ["Si", 0.5, 0.1667, 0.4914], ["Si", 0.6667, 0.5, 0.4914], ["Si", 0.8333, 0.8333, 0.4914], ["Si", 0.6667, 1.0, 0.4914], ["Si", 0.8333, 0.3333, 0.4914], ["Si", 0.0, 0.6667, 0.4914], ["Si", 0.0, 0.1667, 0.4914], ["C", 0.1667, 0.6667, 0.4776], ["C", 0.3333, 0.0, 0.4776], ["C", 0.1667, 0.1667, 0.4776], ["C", 0.3333, 0.5, 0.4776], ["C", 0.5, 0.8333, 0.4776], ["C", 0.5, 0.3333, 0.4776], ["C", 0.6667, 0.6667, 0.4776], ["C", 0.8333, 0.0, 0.4776], ["C", 0.6667, 0.1667, 0.4776], ["C", 0.8333, 0.5, 0.4776], ["C", 0.0, 0.8333, 0.4776], ["C", 0.0, 0.3333, 0.4776], ["Si", 0.1667, 0.6667, 0.4361], ["Si", 0.3333, 0.0, 0.4361], ["Si", 0.1667, 0.1667, 0.4361], ["Si", 0.3333, 0.5, 0.4361], ["Si", 0.5, 0.8333, 0.4361], ["Si", 0.5, 0.3333, 0.4361], ["Si", 0.6667, 0.6667, 0.4361], ["Si", 0.8333, 0.0, 0.4361], ["Si", 0.6667, 0.1667, 0.4361], ["Si", 0.8333, 0.5, 0.4361], ["Si", 0.0, 0.8333, 0.4361], ["Si", 0.0, 0.3333, 0.4361], ["C", 1.0, 0.5, 0.4224], ["C", 0.1667, 0.8333, 0.4224], ["C", 0.0, 0.0, 0.4224], ["C", 0.1667, 0.3333, 0.4224], ["C", 0.3333, 0.6667, 0.4224], ["C", 0.3333, 0.1667, 0.4224], ["C", 0.5, 0.5, 0.4224], ["C", 0.6667, 0.8333, 0.4224], ["C", 0.5, 1.0, 0.4224], ["C", 0.6667, 0.3333, 0.4224], ["C", 0.8333, 0.6667, 0.4224], ["C", 0.8333, 0.1667, 0.4224], ["Si", 1.0, 0.5, 0.3808], ["Si", 0.1667, 0.8333, 0.3808], ["Si", 0.0, 0.0, 0.3808], ["Si", 0.1667, 0.3333, 0.3808], ["Si", 0.3333, 0.6667, 0.3808], ["Si", 0.3333, 0.1667, 0.3808], ["Si", 0.5, 0.5, 0.3808], ["Si", 0.6667, 0.8333, 0.3808], ["Si", 0.5, 1.0, 0.3808], ["Si", 0.6667, 0.3333, 0.3808], ["Si", 0.8333, 0.6667, 0.3808], ["Si", 0.8333, 0.1667, 0.3808], ["C", 0.1667, 0.6667, 0.3669], ["C", 0.3333, 0.0, 0.3669], ["C", 0.1667, 0.1667, 0.3669], ["C", 0.3333, 0.5, 0.3669], ["C", 0.5, 0.8333, 0.3669], ["C", 0.5, 0.3333, 0.3669], ["C", 0.6667, 0.6667, 0.3669], ["C", 0.8333, 0.0, 0.3669], ["C", 0.6667, 0.1667, 0.3669], ["C", 0.8333, 0.5, 0.3669], ["C", 0.0, 0.8333, 0.3669], ["C", 0.0, 0.3333, 0.3669], ["H", 0.1667, 0.6667, 0.3434], ["H", 0.3333, 0.0, 0.3434], ["H", 0.1667, 0.1667, 0.3434], ["H", 0.3333, 0.5, 0.3434], ["H", 0.5, 0.8333, 0.3434], ["H", 0.5, 0.3333, 0.3434], ["H", 0.6667, 0.6667, 0.3434], ["H", 0.8333, 0.0, 0.3434], ["H", 0.6667, 0.1667, 0.3434], ["H", 0.8333, 0.5, 0.3434], ["H", 0.0, 0.8333, 0.3434], ["H", 0.0, 0.3333, 0.3434], ["Si", 0.0008, 0.5004, 0.9986], ["Si", 0.1647, 0.8367, 0.9997], ["Si", 0.9973, 0.0, 0.0021], ["Si", 0.1726, 0.3281, 0.9984], ["Si", 0.3312, 0.6725, 0.9973], ["Si", 0.3405, 0.1725, 0.9989], ["Si", 0.5042, 0.5078, 0.9983], ["Si", 0.6654, 0.8415, 0.9997], ["Si", 0.4988, 0.0054, 0.002], ["Si", 0.6674, 0.3371, 0.0017], ["Si", 0.8327, 0.675, 0.001], ["Si", 0.8376, 0.1699, 0.9989], ["C", 0.1647, 0.6685, 0.013], ["C", 0.3319, 0.0035, 0.0142], ["C", 0.1711, 0.167, 0.0139], ["C", 0.3329, 0.5023, 0.0115], ["C", 0.4968, 0.8364, 0.0139], ["C", 0.5021, 0.3391, 0.014], ["C", 0.6658, 0.6731, 0.0143], ["C", 0.8327, 0.0044, 0.0148], ["C", 0.6699, 0.1706, 0.014], ["C", 0.8353, 0.504, 0.0135], ["C", 0.0007, 0.8357, 0.0153], ["C", 0.0064, 0.3355, 0.0124], ["Si", 0.1664, 0.6668, 0.0546], ["Si", 0.3325, 0.0005, 0.0553], ["Si", 0.1681, 0.1672, 0.0552], ["Si", 0.333, 0.5005, 0.054], ["Si", 0.499, 0.8332, 0.055], ["Si", 0.5001, 0.3345, 0.0552], ["Si", 0.6662, 0.6677, 0.0551], ["Si", 0.8327, 0.0006, 0.0554], ["Si", 0.6677, 0.1672, 0.0554], ["Si", 0.8341, 0.5009, 0.0551], ["Si", 0.0002, 0.8334, 0.0558], ["Si", 0.0019, 0.3338, 0.0545], ["C", 0.1667, 0.5, 0.069], ["C", 0.3333, 0.8333, 0.069], ["C", 0.1667, 1.0, 0.069], ["C", 0.3333, 0.3333, 0.069], ["C", 0.5, 0.6667, 0.069], ["C", 0.5, 0.1667, 0.069], ["C", 0.6667, 0.5, 0.069], ["C", 0.8333, 0.8333, 0.069], ["C", 0.6667, 1.0, 0.069], ["C", 0.8333, 0.3333, 0.069], ["C", 0.0, 0.6667, 0.069], ["C", 0.0, 0.1667, 0.069], ["Si", 0.1667, 0.5, 0.1106], ["Si", 0.3333, 0.8333, 0.1106], ["Si", 0.1667, 1.0, 0.1106], ["Si", 0.3333, 0.3333, 0.1106], ["Si", 0.5, 0.6667, 0.1106], ["Si", 0.5, 0.1667, 0.1106], ["Si", 0.6667, 0.5, 0.1106], ["Si", 0.8333, 0.8333, 0.1106], ["Si", 0.6667, 1.0, 0.1106], ["Si", 0.8333, 0.3333, 0.1106], ["Si", 0.0, 0.6667, 0.1106], ["Si", 0.0, 0.1667, 0.1106], ["C", 0.1667, 0.6667, 0.1245], ["C", 0.3333, 0.0, 0.1245], ["C", 0.1667, 0.1667, 0.1245], ["C", 0.3333, 0.5, 0.1245], ["C", 0.5, 0.8333, 0.1245], ["C", 0.5, 0.3333, 0.1245], ["C", 0.6667, 0.6667, 0.1245], ["C", 0.8333, 0.0, 0.1245], ["C", 0.6667, 0.1667, 0.1245], ["C", 0.8333, 0.5, 0.1245], ["C", 0.0, 0.8333, 0.1245], ["C", 0.0, 0.3333, 0.1245], ["Si", 0.1667, 0.6667, 0.166], ["Si", 0.3333, 0.0, 0.166], ["Si", 0.1667, 0.1667, 0.166], ["Si", 0.3333, 0.5, 0.166], ["Si", 0.5, 0.8333, 0.166], ["Si", 0.5, 0.3333, 0.166], ["Si", 0.6667, 0.6667, 0.166], ["Si", 0.8333, 0.0, 0.166], ["Si", 0.6667, 0.1667, 0.166], ["Si", 0.8333, 0.5, 0.166], ["Si", 0.0, 0.8333, 0.166], ["Si", 0.0, 0.3333, 0.166], ["C", 1.0, 0.5, 0.1797], ["C", 0.1667, 0.8333, 0.1797], ["C", 0.0, 0.0, 0.1797], ["C", 0.1667, 0.3333, 0.1797], ["C", 0.3333, 0.6667, 0.1797], ["C", 0.3333, 0.1667, 0.1797], ["C", 0.5, 0.5, 0.1797], ["C", 0.6667, 0.8333, 0.1797], ["C", 0.5, 1.0, 0.1797], ["C", 0.6667, 0.3333, 0.1797], ["C", 0.8333, 0.6667, 0.1797], ["C", 0.8333, 0.1667, 0.1797], ["Si", 1.0, 0.5, 0.2213], ["Si", 0.1667, 0.8333, 0.2213], ["Si", 0.0, 0.0, 0.2213], ["Si", 0.1667, 0.3333, 0.2213], ["Si", 0.3333, 0.6667, 0.2213], ["Si", 0.3333, 0.1667, 0.2213], ["Si", 0.5, 0.5, 0.2213], ["Si", 0.6667, 0.8333, 0.2213], ["Si", 0.5, 1.0, 0.2213], ["Si", 0.6667, 0.3333, 0.2213], ["Si", 0.8333, 0.6667, 0.2213], ["Si", 0.8333, 0.1667, 0.2213], ["C", 0.1667, 0.6667, 0.2351], ["C", 0.3333, 0.0, 0.2351], ["C", 0.1667, 0.1667, 0.2351], ["C", 0.3333, 0.5, 0.2351], ["C", 0.5, 0.8333, 0.2351], ["C", 0.5, 0.3333, 0.2351], ["C", 0.6667, 0.6667, 0.2351], ["C", 0.8333, 0.0, 0.2351], ["C", 0.6667, 0.1667, 0.2351], ["C", 0.8333, 0.5, 0.2351], ["C", 0.0, 0.8333, 0.2351], ["C", 0.0, 0.3333, 0.2351], ["H", 0.1667, 0.6667, 0.2586], ["H", 0.3333, 0.0, 0.2586], ["H", 0.1667, 0.1667, 0.2586], ["H", 0.3333, 0.5, 0.2586], ["H", 0.5, 0.8333, 0.2586], ["H", 0.5, 0.3333, 0.2586], ["H", 0.6667, 0.6667, 0.2586], ["H", 0.8333, 0.0, 0.2586], ["H", 0.6667, 0.1667, 0.2586], ["H", 0.8333, 0.5, 0.2586], ["H", 0.0, 0.8333, 0.2586], ["H", 0.0, 0.3333, 0.2586], ["O", 0.8313, 0.1779, 0.6391], ["O", 0.8352, 0.4545, 0.7966], ["O", 0.8398, 0.1939, 0.7027], ["Sn", 0.3143, 0.321, 0.6593], ["N", 0.9887, 0.6891, 0.9147], ["N", 0.2653, 0.6762, 0.8485], ["Sn", 0.0394, 0.9894, 0.6806], ["Sn", 0.8558, 0.6188, 0.7715], ["N", 0.4476, 0.2384, 0.8121], ["Sn", 0.7942, 0.592, 0.6773], ["Sn", 0.4991, 0.6661, 0.6645], ["N", 0.8315, 0.6875, 0.9637], ["Sn", 0.6594, 0.6943, 0.9396], ["Sn", 0.0356, 0.9333, 0.8403], ["N", 0.324, 0.6889, 0.9601], ["O", 0.1471, 0.0454, 0.8044], ["O", 0.5461, 0.5511, 0.8166], ["Sn", 0.5296, 0.1816, 0.9351], ["Sn", 0.844, 0.6651, 0.8799], ["Sn", 0.9083, 0.1649, 0.8312], ["N", 0.3348, 0.1595, 0.6404], ["O", 0.0396, 0.7656, 0.8573], ["O", 0.5103, 0.2621, 0.8878], ["B", 0.226, 0.1849, 0.9467], ["O", 0.3151, 0.3813, 0.8672], ["Sn", 0.8245, 0.5182, 0.9406], ["O", 0.856, 0.8618, 0.9103], ["N", 0.3792, 0.2389, 0.7485], ["O", 0.6546, 0.8164, 0.6389], ["O", 0.6028, 0.0513, 0.9168], ["O", 0.4559, 0.6768, 0.7307], ["Sn", 0.7627, 0.9911, 0.9013], ["O", 0.4577, 0.8077, 0.6882], ["B", 0.812, 0.3255, 0.7864], ["O", 0.8939, 0.782, 0.8007], ["O", 0.8265, 0.6648, 0.6377], ["O", 0.5125, 0.5171, 0.9629], ["O", 0.3213, 0.4352, 0.7678], ["O", 0.3111, 0.8411, 0.9098], ["O", 0.1151, 0.6468, 0.6846], ["O", 0.3002, 0.7597, 0.7315], ["O", 0.52, 0.0154, 0.6369], ["O", 0.963, 0.7792, 0.692], ["O", 0.6662, 0.3383, 0.9652], ["O", 0.2154, 0.6256, 0.7954], ["Sn", 0.668, 0.0126, 0.7756], ["Sn", 0.6709, 0.7291, 0.7358], ["B", 0.2525, 0.7156, 0.8191], ["O", 0.8847, 0.8088, 0.7439], ["O", 0.2447, 0.0335, 0.8612], ["O", 0.9877, 0.9968, 0.9672], ["Sn", 0.4912, 0.4052, 0.7826], ["O", 0.0233, 0.5404, 0.6384], ["B", 0.8168, 0.056, 0.7105], ["O", 0.1641, 0.201, 0.6908], ["N", 0.35, 0.1879, 0.9605], ["O", 0.2687, 0.8556, 0.8167], ["O", 0.1669, 0.3357, 0.6364], ["O", 0.4936, 0.9975, 0.8569], ["O", 0.0462, 0.144, 0.7467], ["O", 0.4964, 0.4978, 0.6376], ["Sn", 0.3503, 0.9918, 0.6601], ["Sn", 0.9322, 0.4029, 0.722], ["O", 0.0087, 0.9979, 0.6389], ["O", 0.7992, 0.795, 0.8527], ["Sn", 0.1912, 0.4721, 0.8657], ["O", 0.7639, 0.2013, 0.8049], ["N", 0.4907, 0.0331, 0.7632], ["O", 0.8487, 0.1802, 0.9634], ["O", 0.3429, 0.655, 0.6376], ["B", 0.1124, 0.6667, 0.6549], ["O", 0.6618, 0.6659, 0.6921], ["Sn", 0.1266, 0.7861, 0.7183], ["O", 0.9281, 0.182, 0.9032], ["Sn", 0.0202, 0.8816, 0.9374], ["N", 0.6558, 0.5439, 0.7552], ["N", 0.18, 0.8095, 0.6405], ["O", 0.6224, 0.7954, 0.7749], ["Sn", 0.7246, 0.2322, 0.6667], ["N", 0.2466, 0.9868, 0.6992], ["O", 0.8229, 0.2913, 0.7578], ["B", 0.4085, 0.7568, 0.7147], ["O", 0.9978, 0.6053, 0.743], ["O", 0.5813, 0.7922, 0.9062], ["O", 0.7335, 0.0413, 0.8586], ["O", 0.1727, 0.2876, 0.9607], ["N", 0.1354, 0.4832, 0.9077], ["Sn", 0.1583, 0.6578, 0.9318], ["O", 0.6844, 0.5653, 0.9117], ["Sn", 0.0106, 0.3158, 0.936], ["Sn", 0.377, 0.2493, 0.8531], ["O", 0.0357, 0.3697, 0.8362], ["O", 0.3727, 0.4714, 0.6899], ["O", 0.8583, 0.0171, 0.7968], ["O", 0.4913, 0.0195, 0.9662], ["O", 0.8602, 0.9814, 0.6938], ["Sn", 0.683, 0.7588, 0.8148], ["O", 0.1328, 0.435, 0.7309], ["O", 0.5346, 0.1158, 0.6886], ["O", 0.1613, 0.9099, 0.7583], ["O", 0.1577, 0.1009, 0.9237], ["N", 0.7925, 0.4146, 0.6934], ["Sn", 0.4371, 0.1124, 0.7266], ["O", 0.7255, 0.9757, 0.7337], ["O", 0.7333, 0.4566, 0.8652], ["N", 0.6554, 0.854, 0.9627], ["O", 0.7243, 0.3414, 0.9122], ["O", 0.6706, 0.3398, 0.6377], ["N", 0.9923, 0.4902, 0.9601], ["B", 0.5939, 0.9739, 0.8455], ["Sn", 0.2341, 0.2973, 0.7308], ["Sn", 0.2758, 0.5898, 0.7587], ["O", 0.0197, 0.0972, 0.8538], ["Sn", 0.2826, 0.8626, 0.8661], ["O", 0.1564, 0.8384, 0.9636], ["Sn", 0.3317, 0.0353, 0.7902], ["Sn", 0.4882, 0.8596, 0.9386], ["O", 0.5851, 0.8948, 0.8205], ["Sn", 0.0078, 0.9761, 0.7703], ["B", 0.6598, 0.3612, 0.8868]]}, "structure_after_r2scan": {"lattice_angstrom": [[9.228, 5.328, 0.0], [-9.228, 5.328, 0.0], [0.0, 0.0, 45.517]], "sites_fractional": [["Si", 0.0045, 0.5061, 0.6016], ["Si", 0.1686, 0.8269, 0.6025], ["Si", 0.0016, 0.9991, 0.6017], ["Si", 0.1673, 0.334, 0.6022], ["Si", 0.3375, 0.6654, 0.6017], ["Si", 0.3343, 0.1628, 0.603], ["Si", 0.4976, 0.4973, 0.6018], ["Si", 0.6698, 0.8344, 0.6019], ["Si", 0.5056, 0.0022, 0.6015], ["Si", 0.6689, 0.3367, 0.6016], ["Si", 0.8323, 0.6667, 0.6013], ["Si", 0.8348, 0.1685, 0.6023], ["C", 0.1712, 0.6657, 0.5873], ["C", 0.3346, 0.9973, 0.589], ["C", 0.1686, 0.1666, 0.5887], ["C", 0.3337, 0.4983, 0.5877], ["C", 0.5034, 0.8348, 0.5883], ["C", 0.4999, 0.3321, 0.5888], ["C", 0.6653, 0.6654, 0.5882], ["C", 0.8356, 0.0013, 0.5886], ["C", 0.6692, 0.1695, 0.5881], ["C", 0.8351, 0.5018, 0.5881], ["C", 0.002, 0.8322, 0.5887], ["C", 0.0012, 0.3357, 0.5891], ["Si", 0.1676, 0.6664, 0.5465], ["Si", 0.3332, 0.9993, 0.5471], ["Si", 0.1672, 0.1668, 0.5471], ["Si", 0.3332, 0.4995, 0.5466], ["Si", 0.5005, 0.8335, 0.5468], ["Si", 0.4996, 0.3331, 0.547], ["Si", 0.6659, 0.6661, 0.5467], ["Si", 0.8335, 0.0002, 0.5469], ["Si", 0.6671, 0.1673, 0.5467], ["Si", 0.8336, 0.5003, 0.5467], ["Si", 0.0006, 0.833, 0.547], ["Si", 0.0003, 0.3339, 0.5471], ["C", 0.1667, 0.5, 0.533], ["C", 0.3333, 0.8333, 0.533], ["C", 0.1667, 1.0, 0.533], ["C", 0.3333, 0.3333, 0.533], ["C", 0.5, 0.6667, 0.533], ["C", 0.5, 0.1667, 0.533], ["C", 0.6667, 0.5, 0.533], ["C", 0.8333, 0.8333, 0.533], ["C", 0.6667, 1.0, 0.533], ["C", 0.8333, 0.3333, 0.533], ["C", 0.0, 0.6667, 0.533], ["C", 0.0, 0.1667, 0.533], ["Si", 0.1667, 0.5, 0.4914], ["Si", 0.3333, 0.8333, 0.4914], ["Si", 0.1667, 1.0, 0.4914], ["Si", 0.3333, 0.3333, 0.4914], ["Si", 0.5, 0.6667, 0.4914], ["Si", 0.5, 0.1667, 0.4914], ["Si", 0.6667, 0.5, 0.4914], ["Si", 0.8333, 0.8333, 0.4914], ["Si", 0.6667, 1.0, 0.4914], ["Si", 0.8333, 0.3333, 0.4914], ["Si", 0.0, 0.6667, 0.4914], ["Si", 0.0, 0.1667, 0.4914], ["C", 0.1667, 0.6667, 0.4776], ["C", 0.3333, 0.0, 0.4776], ["C", 0.1667, 0.1667, 0.4776], ["C", 0.3333, 0.5, 0.4776], ["C", 0.5, 0.8333, 0.4776], ["C", 0.5, 0.3333, 0.4776], ["C", 0.6667, 0.6667, 0.4776], ["C", 0.8333, 0.0, 0.4776], ["C", 0.6667, 0.1667, 0.4776], ["C", 0.8333, 0.5, 0.4776], ["C", 0.0, 0.8333, 0.4776], ["C", 0.0, 0.3333, 0.4776], ["Si", 0.1667, 0.6667, 0.4361], ["Si", 0.3333, 0.0, 0.4361], ["Si", 0.1667, 0.1667, 0.4361], ["Si", 0.3333, 0.5, 0.4361], ["Si", 0.5, 0.8333, 0.4361], ["Si", 0.5, 0.3333, 0.4361], ["Si", 0.6667, 0.6667, 0.4361], ["Si", 0.8333, 0.0, 0.4361], ["Si", 0.6667, 0.1667, 0.4361], ["Si", 0.8333, 0.5, 0.4361], ["Si", 0.0, 0.8333, 0.4361], ["Si", 0.0, 0.3333, 0.4361], ["C", 1.0, 0.5, 0.4224], ["C", 0.1667, 0.8333, 0.4224], ["C", 0.0, 0.0, 0.4224], ["C", 0.1667, 0.3333, 0.4224], ["C", 0.3333, 0.6667, 0.4224], ["C", 0.3333, 0.1667, 0.4224], ["C", 0.5, 0.5, 0.4224], ["C", 0.6667, 0.8333, 0.4224], ["C", 0.5, 1.0, 0.4224], ["C", 0.6667, 0.3333, 0.4224], ["C", 0.8333, 0.6667, 0.4224], ["C", 0.8333, 0.1667, 0.4224], ["Si", 1.0, 0.5, 0.3808], ["Si", 0.1667, 0.8333, 0.3808], ["Si", 0.0, 0.0, 0.3808], ["Si", 0.1667, 0.3333, 0.3808], ["Si", 0.3333, 0.6667, 0.3808], ["Si", 0.3333, 0.1667, 0.3808], ["Si", 0.5, 0.5, 0.3808], ["Si", 0.6667, 0.8333, 0.3808], ["Si", 0.5, 1.0, 0.3808], ["Si", 0.6667, 0.3333, 0.3808], ["Si", 0.8333, 0.6667, 0.3808], ["Si", 0.8333, 0.1667, 0.3808], ["C", 0.1667, 0.6667, 0.3669], ["C", 0.3333, 0.0, 0.3669], ["C", 0.1667, 0.1667, 0.3669], ["C", 0.3333, 0.5, 0.3669], ["C", 0.5, 0.8333, 0.3669], ["C", 0.5, 0.3333, 0.3669], ["C", 0.6667, 0.6667, 0.3669], ["C", 0.8333, 0.0, 0.3669], ["C", 0.6667, 0.1667, 0.3669], ["C", 0.8333, 0.5, 0.3669], ["C", 0.0, 0.8333, 0.3669], ["C", 0.0, 0.3333, 0.3669], ["H", 0.1667, 0.6667, 0.3434], ["H", 0.3333, 0.0, 0.3434], ["H", 0.1667, 0.1667, 0.3434], ["H", 0.3333, 0.5, 0.3434], ["H", 0.5, 0.8333, 0.3434], ["H", 0.5, 0.3333, 0.3434], ["H", 0.6667, 0.6667, 0.3434], ["H", 0.8333, 0.0, 0.3434], ["H", 0.6667, 0.1667, 0.3434], ["H", 0.8333, 0.5, 0.3434], ["H", 0.0, 0.8333, 0.3434], ["H", 0.0, 0.3333, 0.3434], ["Si", 0.9975, 0.4958, 0.9996], ["Si", 0.1618, 0.8304, 1.0], ["Si", 0.9993, 0.0006, 0.0004], ["Si", 0.1654, 0.3313, 0.9995], ["Si", 0.3289, 0.6665, 0.9981], ["Si", 0.3368, 0.1675, 0.9986], ["Si", 0.4977, 0.5016, 0.9994], ["Si", 0.6649, 0.837, 0.9992], ["Si", 0.4969, 0.9998, 0.0023], ["Si", 0.6642, 0.3327, 0.0025], ["Si", 0.8293, 0.6698, 0.0015], ["Si", 0.8323, 0.167, 0.9997], ["C", 0.1629, 0.6645, 0.0133], ["C", 0.3295, 0.9991, 0.0136], ["C", 0.1693, 0.1667, 0.013], ["C", 0.3309, 0.5004, 0.0129], ["C", 0.4967, 0.8326, 0.0137], ["C", 0.498, 0.3339, 0.0136], ["C", 0.6629, 0.6685, 0.0142], ["C", 0.8326, 0.0013, 0.0136], ["C", 0.6652, 0.1664, 0.0145], ["C", 0.8321, 0.5007, 0.0137], ["C", 0.9985, 0.8337, 0.0145], ["C", 0.999, 0.332, 0.014], ["Si", 0.166, 0.6658, 0.0549], ["Si", 0.3319, 0.9998, 0.0553], ["Si", 0.1678, 0.1667, 0.0549], ["Si", 0.3328, 0.5003, 0.0546], ["Si", 0.4992, 0.8325, 0.0551], ["Si", 0.4988, 0.3332, 0.0553], ["Si", 0.6657, 0.6673, 0.0553], ["Si", 0.8331, 0.0001, 0.0551], ["Si", 0.6668, 0.1664, 0.0557], ["Si", 0.8335, 0.5003, 0.0554], ["Si", 0.9998, 0.8335, 0.0555], ["Si", 0.0002, 0.3331, 0.0552], ["C", 0.1667, 0.5, 0.069], ["C", 0.3333, 0.8333, 0.069], ["C", 0.1667, 1.0, 0.069], ["C", 0.3333, 0.3333, 0.069], ["C", 0.5, 0.6667, 0.069], ["C", 0.5, 0.1667, 0.069], ["C", 0.6667, 0.5, 0.069], ["C", 0.8333, 0.8333, 0.069], ["C", 0.6667, 1.0, 0.069], ["C", 0.8333, 0.3333, 0.069], ["C", 0.0, 0.6667, 0.069], ["C", 0.0, 0.1667, 0.069], ["Si", 0.1667, 0.5, 0.1106], ["Si", 0.3333, 0.8333, 0.1106], ["Si", 0.1667, 1.0, 0.1106], ["Si", 0.3333, 0.3333, 0.1106], ["Si", 0.5, 0.6667, 0.1106], ["Si", 0.5, 0.1667, 0.1106], ["Si", 0.6667, 0.5, 0.1106], ["Si", 0.8333, 0.8333, 0.1106], ["Si", 0.6667, 1.0, 0.1106], ["Si", 0.8333, 0.3333, 0.1106], ["Si", 0.0, 0.6667, 0.1106], ["Si", 0.0, 0.1667, 0.1106], ["C", 0.1667, 0.6667, 0.1245], ["C", 0.3333, 0.0, 0.1245], ["C", 0.1667, 0.1667, 0.1245], ["C", 0.3333, 0.5, 0.1245], ["C", 0.5, 0.8333, 0.1245], ["C", 0.5, 0.3333, 0.1245], ["C", 0.6667, 0.6667, 0.1245], ["C", 0.8333, 0.0, 0.1245], ["C", 0.6667, 0.1667, 0.1245], ["C", 0.8333, 0.5, 0.1245], ["C", 0.0, 0.8333, 0.1245], ["C", 0.0, 0.3333, 0.1245], ["Si", 0.1667, 0.6667, 0.166], ["Si", 0.3333, 0.0, 0.166], ["Si", 0.1667, 0.1667, 0.166], ["Si", 0.3333, 0.5, 0.166], ["Si", 0.5, 0.8333, 0.166], ["Si", 0.5, 0.3333, 0.166], ["Si", 0.6667, 0.6667, 0.166], ["Si", 0.8333, 0.0, 0.166], ["Si", 0.6667, 0.1667, 0.166], ["Si", 0.8333, 0.5, 0.166], ["Si", 0.0, 0.8333, 0.166], ["Si", 0.0, 0.3333, 0.166], ["C", 1.0, 0.5, 0.1797], ["C", 0.1667, 0.8333, 0.1797], ["C", 0.0, 0.0, 0.1797], ["C", 0.1667, 0.3333, 0.1797], ["C", 0.3333, 0.6667, 0.1797], ["C", 0.3333, 0.1667, 0.1797], ["C", 0.5, 0.5, 0.1797], ["C", 0.6667, 0.8333, 0.1797], ["C", 0.5, 1.0, 0.1797], ["C", 0.6667, 0.3333, 0.1797], ["C", 0.8333, 0.6667, 0.1797], ["C", 0.8333, 0.1667, 0.1797], ["Si", 1.0, 0.5, 0.2213], ["Si", 0.1667, 0.8333, 0.2213], ["Si", 0.0, 0.0, 0.2213], ["Si", 0.1667, 0.3333, 0.2213], ["Si", 0.3333, 0.6667, 0.2213], ["Si", 0.3333, 0.1667, 0.2213], ["Si", 0.5, 0.5, 0.2213], ["Si", 0.6667, 0.8333, 0.2213], ["Si", 0.5, 1.0, 0.2213], ["Si", 0.6667, 0.3333, 0.2213], ["Si", 0.8333, 0.6667, 0.2213], ["Si", 0.8333, 0.1667, 0.2213], ["C", 0.1667, 0.6667, 0.2351], ["C", 0.3333, 0.0, 0.2351], ["C", 0.1667, 0.1667, 0.2351], ["C", 0.3333, 0.5, 0.2351], ["C", 0.5, 0.8333, 0.2351], ["C", 0.5, 0.3333, 0.2351], ["C", 0.6667, 0.6667, 0.2351], ["C", 0.8333, 0.0, 0.2351], ["C", 0.6667, 0.1667, 0.2351], ["C", 0.8333, 0.5, 0.2351], ["C", 0.0, 0.8333, 0.2351], ["C", 0.0, 0.3333, 0.2351], ["H", 0.1667, 0.6667, 0.2586], ["H", 0.3333, 0.0, 0.2586], ["H", 0.1667, 0.1667, 0.2586], ["H", 0.3333, 0.5, 0.2586], ["H", 0.5, 0.8333, 0.2586], ["H", 0.5, 0.3333, 0.2586], ["H", 0.6667, 0.6667, 0.2586], ["H", 0.8333, 0.0, 0.2586], ["H", 0.6667, 0.1667, 0.2586], ["H", 0.8333, 0.5, 0.2586], ["H", 0.0, 0.8333, 0.2586], ["H", 0.0, 0.3333, 0.2586], ["O", 0.831, 0.17, 0.6381], ["O", 0.8255, 0.4129, 0.7977], ["O", 0.8308, 0.1631, 0.6998], ["Sn", 0.265, 0.2643, 0.6633], ["N", 0.9812, 0.6658, 0.9148], ["N", 0.2469, 0.6356, 0.8474], ["Sn", 0.9456, 0.9289, 0.6762], ["Sn", 0.8306, 0.5607, 0.7697], ["N", 0.4213, 0.1952, 0.8146], ["Sn", 0.7827, 0.5526, 0.6716], ["Sn", 0.5154, 0.6733, 0.6603], ["N", 0.8237, 0.6746, 0.9635], ["Sn", 0.6446, 0.669, 0.9399], ["Sn", 0.0305, 0.9081, 0.8436], ["N", 0.3214, 0.6763, 0.9604], ["O", 0.1146, 0.9908, 0.8045], ["O", 0.5285, 0.5123, 0.816], ["Sn", 0.5507, 0.1673, 0.9362], ["Sn", 0.8367, 0.6403, 0.8805], ["Sn", 0.8955, 0.1254, 0.8301], ["N", 0.3348, 0.1503, 0.641], ["O", 0.0301, 0.7339, 0.8572], ["O", 0.5076, 0.237, 0.8892], ["B", 0.2547, 0.1083, 0.9392], ["O", 0.3017, 0.3508, 0.8683], ["Sn", 0.8222, 0.5035, 0.9416], ["O", 0.8542, 0.8389, 0.9082], ["N", 0.3508, 0.1676, 0.7541], ["O", 0.6738, 0.8314, 0.6382], ["O", 0.6029, 0.0293, 0.9158], ["O", 0.4269, 0.6132, 0.7293], ["Sn", 0.7599, 0.9676, 0.9027], ["O", 0.4528, 0.7718, 0.6902], ["B", 0.7903, 0.2859, 0.7845], ["O", 0.8627, 0.7201, 0.7981], ["O", 0.8255, 0.6739, 0.6373], ["O", 0.5016, 0.5019, 0.9637], ["O", 0.2921, 0.3764, 0.768], ["O", 0.3061, 0.8133, 0.909], ["O", 0.1134, 0.6341, 0.6831], ["O", 0.2779, 0.704, 0.7312], ["O", 0.5198, 0.0185, 0.638], ["O", 0.9467, 0.7518, 0.6898], ["O", 0.6648, 0.3316, 0.9656], ["O", 0.1993, 0.5905, 0.7936], ["Sn", 0.635, 0.955, 0.7783], ["Sn", 0.6316, 0.6479, 0.7345], ["B", 0.2343, 0.6763, 0.8179], ["O", 0.8451, 0.7507, 0.7418], ["O", 0.2383, 0.0011, 0.8619], ["O", 0.0051, 0.9999, 0.9647], ["Sn", 0.4623, 0.354, 0.7845], ["O", 0.015, 0.5371, 0.6374], ["B", 0.7741, 0.0254, 0.7121], ["O", 0.1083, 0.115, 0.6914], ["N", 0.3622, 0.1692, 0.9586], ["O", 0.2524, 0.8179, 0.8168], ["O", 0.1664, 0.3355, 0.6382], ["O", 0.4828, 0.9545, 0.8575], ["O", 0.0163, 0.086, 0.7494], ["O", 0.4874, 0.4921, 0.6388], ["Sn", 0.3403, 0.9805, 0.6618], ["Sn", 0.9105, 0.3633, 0.7211], ["O", 0.0081, 0.0046, 0.6375], ["O", 0.7934, 0.7625, 0.8513], ["Sn", 0.1711, 0.4362, 0.8665], ["O", 0.7608, 0.1592, 0.8005], ["N", 0.4628, 0.9778, 0.7673], ["O", 0.8289, 0.1733, 0.964], ["O", 0.3495, 0.6626, 0.6374], ["B", 0.1096, 0.661, 0.6539], ["O", 0.6367, 0.6154, 0.6894], ["Sn", 0.1145, 0.7569, 0.7176], ["O", 0.9296, 0.1542, 0.9063], ["Sn", 0.9999, 0.8467, 0.939], ["N", 0.6244, 0.4735, 0.7547], ["N", 0.177, 0.8043, 0.6402], ["O", 0.6056, 0.7472, 0.7726], ["Sn", 0.7098, 0.2088, 0.6643], ["N", 0.2658, 0.954, 0.7033], ["O", 0.7742, 0.2694, 0.7547], ["B", 0.3879, 0.7044, 0.715], ["O", 0.9771, 0.567, 0.7406], ["O", 0.5747, 0.767, 0.9061], ["O", 0.725, 0.0054, 0.8585], ["O", 0.1592, 0.3187, 0.9639], ["N", 0.1157, 0.4591, 0.9075], ["Sn", 0.1535, 0.6369, 0.9324], ["O", 0.6761, 0.5416, 0.9124], ["Sn", 0.0017, 0.2997, 0.9382], ["Sn", 0.3671, 0.219, 0.8558], ["O", 0.0194, 0.3299, 0.8362], ["O", 0.3393, 0.3622, 0.7011], ["O", 0.8323, 0.9569, 0.7993], ["O", 0.4953, 0.0049, 0.9659], ["O", 0.7793, 0.9159, 0.6968], ["Sn", 0.6726, 0.7176, 0.8138], ["O", 0.0967, 0.3769, 0.7324], ["O", 0.5363, 0.1102, 0.6901], ["O", 0.1239, 0.8524, 0.7586], ["O", 0.1694, 0.0363, 0.9185], ["N", 0.7901, 0.3903, 0.691], ["Sn", 0.4433, 0.0707, 0.7296], ["O", 0.6944, 0.9838, 0.7366], ["O", 0.7229, 0.4342, 0.8653], ["N", 0.6566, 0.8412, 0.9613], ["O", 0.7281, 0.325, 0.912], ["O", 0.6776, 0.3482, 0.638], ["N", 0.9875, 0.4814, 0.9609], ["B", 0.583, 0.9313, 0.8463], ["Sn", 0.2073, 0.2205, 0.7323], ["Sn", 0.246, 0.5302, 0.7579], ["O", 0.014, 0.073, 0.8547], ["Sn", 0.27, 0.8235, 0.8654], ["O", 0.1501, 0.823, 0.9636], ["Sn", 0.3038, 0.9972, 0.7898], ["Sn", 0.4835, 0.8398, 0.9384], ["O", 0.5691, 0.8472, 0.8215], ["Sn", 0.9706, 0.9091, 0.7706], ["B", 0.6557, 0.3397, 0.8873]]}, "definitions": "The barrier for holes is the channel's valence edge less the insulator's, and that for electrons is the insulator's conduction edge less the channel's. By our own rule, the glass's valence edge passes over one filled level for every 20 anions, which in oxides usually puts it 0.2 to 0.7 eV under the highest, and with nitrogen can put it further. Its conduction edge passes over up to as many empty levels that are spread over fewer than ten atoms.", "notes_on_the_results": {"known_limit": "Against 12 measured cases on GaN and SiC, ten of this method's conduction edges were within about 0.8 eV, as often high as low. MgO's was about 3 eV too low, and that of an oxide of Al and Ti 1.5 eV too high. So a change in the barrier for electrons between insulators was no better than predicting none. "}, "run_times": ["r²SCAN and HSE06 on the channel's crystal (8 atoms): 8 s on 16 vCPUs (Intel Xeon).", "melt, quench and vibrations of the glass with PET-MAD, 6 runs (109 atoms): 1,621 to 2,051 s each on 4 vCPUs (Intel Xeon).", "r²SCAN relaxation of the glass in the DFT code, 6 runs (109 atoms): 328 to 994 s each on 16 vCPUs (AMD EPYC).", "levels of the glass in the DFT code, once with HSE06 and twice with dielectric-dependent PBE0, 5 runs (109 atoms): 245 to 490 s each on 16 vCPUs (AMD EPYC, Intel Xeon).", "melt and quench of the insulator on the channel with PET-MAD, 10 runs (288 atoms): 705 to 3,548 s each on 16 vCPUs (AMD EPYC, Intel Xeon).", "r²SCAN relaxation of the stack in the DFT code, 10 runs (384 atoms): 302 to 660 s each on 16 vCPUs (AMD EPYC, Intel Xeon)."]}